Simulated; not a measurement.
{"formula": "BiNbF10", "space_group": "P-1", "property": "band gap under pressure", "method": {"name": "r²SCAN+rVV10, from cells of slightly less and more volume with the shape and atoms relaxed, at 0 K", "program": "dft", "known_error": "In our tests of r²SCAN on nine mostly stiff crystals without moments, the gap's dE/d ln V was on average 1.0 eV from the measured one and its dE/dP 7 meV per GPa, though a soft crystal's error per GPa can be many times that."}, "notes": ["Its molecules, chains or layers are only weakly bound to one another, so the modulus, and any slope per GPa, is rough.", "The slopes leave out spin–orbit coupling, which can change them.", "The remaining notes are on the crystal's structure and ground state.", "The gap of a halide in r²SCAN+rVV10 is typically 25 to 35% too narrow, by our tests."], "caution": "Some of these results are doubtful; see the notes after them.", "values": {"gap_slope_with_pressure_meV_per_GPa": -55.1, "gap_slope_with_log_volume_eV": 0.84, "least_direct_gap_slope_with_log_volume_eV": 0.85, "hydrostatic_bulk_modulus_GPa": 15.2}, "structure": {"cell": {"a": 5.659, "b": 7.406, "c": 9.037, "alpha": 85.27, "beta": 71.77, "gamma": 79.63}, "sites": [["Bi", "2i", 0.0192, 0.2823, 0.3259], ["Nb", "2i", 0.3309, 0.1264, 0.7839], ["F", "2i", 0.0265, 0.2774, 0.8301], ["F", "2i", 0.0719, 0.8181, 0.4595], ["F", "2i", 0.136, 0.3265, 0.0988], ["F", "2i", 0.1503, 0.9262, 0.7245], ["F", "2i", 0.2998, 0.5485, 0.6529], ["F", "2i", 0.2164, 0.4535, 0.3689], ["F", "2i", 0.3449, 0.0781, 0.2814], ["F", "2i", 0.2742, 0.9777, 0.9635], ["F", "2i", 0.4215, 0.165, 0.5698], ["F", "2i", 0.5242, 0.2721, 0.8283]], "relaxed_in": "r²SCAN+rVV10", "starting_structure": "a guess, made by putting other elements into another crystal's structure, and relaxing or resizing it with learned potentials"}, "ground_state": {"method": "r²SCAN+rVV10", "program": "dft", "energy_above_hull_meV_per_atom": 10, "band_gap_eV": 3.49, "band_gap_with_spin_orbit_eV": 3.53, "magnetic_order": "none"}, "notes_on_the_results": {"notes": ["With 2% less and more volume (steps of 0.02 in ln V), and the shape and atoms relaxed, the pressure changes by +0.33 and −0.28 GPa, which is a bulk modulus of 15.2 GPa. Each 1% of volume changes a by 0.19%, b by 0.30% and c by 0.50%, and the angles too.", "The r²SCAN+rVV10 gap changes by −16 meV when squeezed and by +17 meV when stretched, so dE/d ln V is 0.84 eV and dE/dP is −55.1 meV per GPa.", "The gap stays direct, so the least direct gap has nearly the same slope.", "A slope of under 1 eV in the volume is within the method's error, so even its sign is unsure.", "The remaining notes are on the crystal's structure and ground state.", "The crystal's relaxation moved far from the starting structure."]}, "run_times": {"this_property": ["r²SCAN+rVV10 relaxation in a fixed cell, 11 runs (24 atoms, 112 k-points): from 16 s (1 step) to 63 s (6 steps) on 16 vCPUs (AMD EPYC), summing to 8.1 min.", "r²SCAN+rVV10 single point with band energies, 3 runs (24 atoms, 32 k-points, bands at 76 k-points): 14 to 15 s each on 16 vCPUs (AMD EPYC), summing to 44 s.", "Together these used 2.4 vCPU-hours."]}}